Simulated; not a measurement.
{"formula": "Sr2LaTaN4", "space_group": "Pmn2_1", "property": "band gap", "method": {"name": "HSE06, without phonons or spin–orbit coupling, but for the values that name the coupling", "program": "dft", "known_error": "In our tests on 150 semiconductors to which it gave 1 to 4 eV, HSE06 missed the measured gap by 0.3 eV on average, and was up to about 1 eV too narrow in ionic ones."}, "notes": ["The change that spin–orbit coupling makes to the gap is from HSE06 made self-consistent with it.", "Coordinates of k are in the reciprocal axes of the conventional cell."], "structure": {"cell": {"a": 7.745, "b": 7.073, "c": 5.701}, "sites": [["Sr", "4b", 0.2449, 0.167, 0], ["La", "2a", 0, 0.3609, 0.4941], ["Ta", "2a", 0, 0.6735, 0.9721], ["N", "2a", 0, 0.405, 0.0621], ["N", "2a", 0, 0.6662, 0.6345], ["N", "4b", 0.2183, 0.8053, 0.0495]], "relaxed_in": "r²SCAN", "starting_structure": "a calculated one from the Alexandria database"}, "values": {"band_gap_eV": 2.78, "gap_type": "indirect, but nearly direct", "valence_top_at": "Γ", "conduction_bottom_at": "zone-boundary point k = (0, 0.5, 0)", "least_direct_gap_eV": 2.8, "least_direct_gap_at": "zone-boundary point k = (0, 0.5, 0)", "band_gap_with_spin_orbit_eV": 2.77, "least_direct_gap_with_spin_orbit_eV": 2.8}, "ground_state": {"method": "r²SCAN", "program": "dft", "energy_above_hull_meV_per_atom": 18, "band_gap_eV": 2.15, "band_gap_with_spin_orbit_eV": 2.14, "magnetic_order": "none"}, "run_times": {"this_property": ["HSE06 single point with band energies, 2 runs (16 atoms): 26 s (3×3×3 k-mesh, bands at 1 k-point) and 27 s (36 k-points, bands at 6 k-points) on 16 vCPUs (AMD EPYC).", "HSE06+SOC single point with band energies (16 atoms, 3×3×3 k-mesh, bands at 1 k-point): 1.7 min on 32 vCPUs (AMD EPYC).", "Together these used 69 vCPU-minutes."]}}